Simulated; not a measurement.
{"formula": "Pd2TiSn", "space_group": "Fm-3m", "property": "orbital make-up of the electronic states", "method": {"name": "r²SCAN, with Löwdin's projections of the states", "program": "our DFT code", "known_error": "In our tests on 61 crystals, our DFT code and VASP agreed within 0.05 eV on a centre and 1 point on a share nine times in ten, but another choice of orbitals often changes a share by 10 to 60% of itself, and typically moves a centre by 0.1 eV, or by 0.3 for an early metal's d and 0.7 for a metal's p."}, "notes": ["Our DFT code projects the states on free atoms' orbitals, made orthogonal by Löwdin's method, and our own script averages over energy, so counts and shares are approximate.", "A shell's centre is the mean energy of the middle 80% of its filled states, over all its element's atoms, and its marks are the means around their 10% and 90% points. Its count includes its share of the bonds, so a formally empty shell has one too.", "Energies are from the Fermi level, and states are counted down to −12 eV, or −17 for Ti 3d, Sn 5s and Sn 5p. A shell may have gaps between its marks, so its centre is a mean and needn't be a level. Weight in a distant band can pull a mark far out, and the centre too.", "Densities of states are of both spins, and are converged to about 5%, except beside narrow peaks and in dips. Those at the Fermi level are averaged over about 0.1 eV, so beside a steep edge they take in its tail.", "The rest of the states lies in shells that aren't named, such as most elements' outer s, or in no orbital, as between the atoms. Most metals' empty p shells aren't projected on, so their neighbours' counts and shares take in part of that weight.", "These states are calculated without spin–orbit coupling, which would split Sn 5p."], "values": {"filled_shells": {"Pd 4d": {"electrons_per_atom": 9.3, "centre_eV": -3.71, "lower_mark_eV": -5.2, "upper_mark_eV": -2.0}, "Ti 3d": {"electrons_per_atom": 2.8, "centre_eV": -2.15, "lower_mark_eV": -5.1, "upper_mark_eV": -0.2}, "Sn 5s": {"electrons_per_atom": 1.3, "centre_eV": -8.54, "lower_mark_eV": -9.8, "upper_mark_eV": -3.0}, "Sn 5p": {"electrons_per_atom": 3.1, "centre_eV": -3.78, "lower_mark_eV": -6.0, "upper_mark_eV": -0.7}}, "states_at_the_fermi_level_per_eV_per_atom": 0.57, "mean_states_per_eV_per_atom_in_ranges_from_the_fermi_level": {"−1.5 to 0 eV": 0.67, "−0.3 to 0 eV": 0.72, "0 to 0.3 eV": 0.45, "0 to 1.5 eV": 1.08}, "shares_at_the_fermi_level_percent": {"Ti 3d": 59, "Pd 4d": 22, "Sn 5p": 11, "Sn 5s": 1, "the rest": 7}, "states_at_the_fermi_level_per_eV_per_atom_of_its_element": {"Pd 4d": 0.26, "Ti 3d": 1.35, "Sn 5s": 0.022, "Sn 5p": 0.24}}, "structure": {"cell": {"a": 6.418}, "sites": [["Pd", "8c", 0.25, 0.25, 0.25], ["Ti", "4a", 0, 0, 0], ["Sn", "4b", 0.5, 0.5, 0.5]], "relaxed_in": "r²SCAN", "starting_structure": "a calculated one from the Materials Cloud three-dimensional crystals database, as copied in the data set Massive Atomic Diversity"}, "ground_state": {"method": "r²SCAN", "program": "our DFT code", "energy_above_hull_meV_per_atom": 25, "magnetic_order": "none"}, "notes_on_the_results": {"notes": ["Within 1.5 eV of the Fermi level the density of states, per eV and atom and averaged over about 0.1 eV, is highest (2.06) at +0.85 eV. It stays above half of that from +0.63 to +1.43 eV. Within 1.5 eV of the Fermi level it is lowest (0.20) at the lower end of that range."]}, "run_times": {"this_property": ["Our DFT code, r²SCAN single point with density of states (4 atoms, 10×10×10 k-mesh, 18×18×18 k-mesh for the density of states): 11 s on 4 vCPUs (Intel Xeon)."]}}